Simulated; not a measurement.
{"formula": "Ca8ZnAl2", "space_group": "C2/m", "property": "relaxed structure and formation energy", "method": {"name": "r²SCAN", "program": "dft", "known_error": "On alloys and other crystals with few anions or none in our tests, it missed measured formation enthalpies by 0.05 eV per atom and volumes by 1.5% on average. Its competing phases and elements may have used any of our builds. Put on one zero, their energies agreed within 0.13 meV per atom in nine of ten, but about one magnetic run in fifty ended in another state."}, "notes": ["A learned potential took the relaxation's first steps, and DFT finished it. No distortion of lower symmetry was looked for, except any that an order of spins or orbitals brings, so the crystal may be unstable against one.", "A label such as Ca1 counts that element's sites, in the structure's order.", "The formation energy is relative to fcc Ca, hcp Zn and fcc Al.", "Our list of phases has no other structure of this formula, so none was compared."], "caution": "Some of these results are doubtful; see the notes after them.", "values": {"formation_energy_eV_per_atom": -0.161, "energy_above_hull_meV_per_atom": 9, "cohesive_energy_eV_per_atom": 2.46, "band_gap_eV": 0.0, "states_at_fermi_level_per_eV_per_atom": 0.27, "unenhanced_sommerfeld_coefficient_mJ_per_K2_per_mol_of_atoms": 0.63, "density_g_per_cm3": 2.07, "volume_Å3_per_atom": 32.06, "magnetic_order": "antiferromagnetic", "kind_of_order_is_decided_in_this_method": false, "net_moment_μB_per_formula_unit": 0.0, "dimensions_of_bonding": 3, "is_polar": false, "nearest_neighbours_Å": {"Ca–Al": 3.16, "Ca–Zn": 3.18}, "neighbours": {"Ca1": "1 Zn at 3.18 Å, 2 Al at 3.35 Å and 10 Ca at 3.57 to 4.25 Å", "Ca2": "3 Al (1 at 3.19 and 2 at 3.37 Å), 1 Zn at 3.19 Å and 6 Ca (1 at 3.58, 3 at 3.60 and 2 at 3.65 Å)", "Ca3": "3 Al (1 at 3.16 and 2 at 3.48 Å) and 10 Ca at 3.57 to 4.11 Å", "Ca4": "1 Al at 3.17 Å, 2 Zn at 3.24 Å and 8 Ca at 3.59 to 4.11 Å", "Zn": "8 Ca (2 at 3.18, 2 at 3.19 and 4 at 3.24 Å) [cube]", "Al": "9 Ca at 3.16 to 3.48 Å"}, "lowest_mixture_of_other_formulas": [{"formula": "Ca8Al3", "space_group": "P-1", "share_of_atoms": 0.667, "formation_energy_eV_per_atom": -0.185, "structure_is_from": "the Materials Project"}, {"formula": "Ca2Zn", "space_group": "I4/mmm", "share_of_atoms": 0.273, "formation_energy_eV_per_atom": -0.171, "structure_is_by_analogy": true}, {"formula": "Ca", "share_of_atoms": 0.061}], "energy_above_that_mixture_meV_per_atom": 9}, "structure": {"cell": {"a": 18.761, "b": 5.381, "c": 7.425, "beta": 109.78}, "sites": [["Ca", "4i", 0.0985, 0, 0.4421], ["Ca", "4i", 0.1634, 0, 0.955], ["Ca", "4i", 0.2973, 0, 0.703], ["Ca", "4i", 0.4746, 0, 0.2131], ["Zn", "2a", 0, 0, 0], ["Al", "4i", 0.3205, 0, 0.3012]], "relaxed_in": "r²SCAN", "before_relaxation": {"source": "a calculated one from the Alexandria database", "space_group": "C2/m", "cell": {"a": 18.835, "b": 5.341, "c": 7.469, "beta": 109.75}, "sites": [["Ca", "4i", 0.0983, 0, 0.4477], ["Ca", "4i", 0.165, 0, 0.955], ["Ca", "4i", 0.2977, 0, 0.7006], ["Ca", "4i", 0.4738, 0, 0.216], ["Zn", "2a", 0, 0, 0], ["Al", "4i", 0.3198, 0, 0.3013]]}}, "notes_on_the_results": {"notes": ["The hull is built from a list of measured and predicted phases of these elements, in the same method. Most of those were relaxed by a learned potential and then loosely by DFT, which in a few left the potential's cell as it was. Unlike the crystal, the competing phases and elements weren't searched for opposed orders of spins that no one atom holds, which could lower some of them.", "The states at the Fermi level are averaged over about 0.1 eV. Its bands overlap so little that this average may be what gives it most of them, so they and the Sommerfeld coefficient are only rough.", "The relaxed crystal is itself among the listed phases, one from Alexandria.", "The magnetic order is undecided, since the lowest states are too close to rank with confidence. Each spin is spread over several atoms or lies between them. The spin density's absolute value adds up to 1.68 μB per formula unit, and the moments within atomic spheres, without their signs, to 0.14. The state that counts as parallel spins has a net moment of 0.15 μB per formula unit, though part of that state's own spin density is opposed, so that its absolute value adds up to 0.83. DFT often gives a metal weak moments that the real one lacks, so this one's may not be real.", "It has no gap, as the valence and conduction bands overlap, by at least 0.15 eV."]}, "run_times": {"relaxation_and_ground_state": ["The learned potential PET-MAD, first guess at the structure, which DFT may not use (11 atoms): 13 s on 4 vCPUs (AMD EPYC).", "r²SCAN single point, 2 runs (11 atoms): 15 s (120 k-points, light settings) and 30 s (36 k-points, spin-polarised) on 4 vCPUs (AMD EPYC).", "r²SCAN single point, 10 runs: from 9 s (11 atoms, 243 k-points) to 60 s (11 atoms, 120 k-points, spin-polarised, light settings) on 16 vCPUs (AMD EPYC), summing to 3.6 min.", "r²SCAN relaxation (11 atoms, 135 k-points, spin-polarised, 5 steps): 52 s on 16 vCPUs (AMD EPYC).", "r²SCAN single point, 13 runs (spin-polarised): from 52 s (22 atoms, 30 k-points, light settings) to 10 min (22 atoms, 150 k-points) on 4 vCPUs (Intel Xeon), summing to 36 min.", "r²SCAN single point, 5 runs (22 atoms, spin-polarised): from 3.9 min (150 k-points) to 7.7 min (400 k-points) on 16 vCPUs (Intel Xeon), summing to 28 min.", "r²SCAN relaxation (22 atoms, 150 k-points, spin-polarised, 5 steps): 4.5 min on 16 vCPUs (Intel Xeon).", "r²SCAN single point with band energies, 3 runs (22 atoms, 150 k-points, spin-polarised): from 2.9 min (bands at 15 k-points) to 6.0 min (bands at 228 k-points) on 16 vCPUs (Intel Xeon), summing to 15 min.", "Together these used 16 vCPU-hours."]}}